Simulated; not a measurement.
{"formula": "RuRh2PtGa4", "space_group": "R-3m", "property": "orbital make-up of the electronic states", "method": {"name": "r²SCAN, with Löwdin's projections of the states", "program": "our DFT code", "known_error": "In our tests on 61 crystals, our DFT code and VASP agreed within 0.05 eV on a centre and 1 point on a share nine times in ten, but another choice of orbitals often changes a share by 10 to 60% of itself, and typically moves a centre by 0.1 eV, or by 0.3 for an early metal's d and 0.7 for a metal's p."}, "notes": ["Our DFT code projects the states on free atoms' orbitals, made orthogonal by Löwdin's method, and our own script averages over energy, so counts and shares are approximate.", "A shell's centre is the mean energy of the middle 80% of its filled states, over all its element's atoms, and its marks are the means around their 10% and 90% points. Its count includes its share of the bonds, so a formally empty shell has one too.", "Energies are from the Fermi level, and states are counted down to −12 eV, or −17 for Ga 4s and Ga 4p. A shell may have gaps between its marks, so its centre is a mean and needn't be a level. Weight in a distant band can pull a mark far out, and the centre too.", "Densities of states are of both spins, and are converged to about 5%, except beside narrow peaks and in dips. Those at the Fermi level are averaged over about 0.1 eV, so beside a steep edge they take in its tail.", "The rest of the states lies in shells that aren't named, such as most elements' outer s, or in no orbital, as between the atoms. Most metals' empty p shells aren't projected on, so their neighbours' counts and shares take in part of that weight.", "These states are calculated without spin–orbit coupling, which would split Pt 5d."], "values": {"filled_shells": {"Ru 4d": {"electrons_per_atom": 7.6, "centre_eV": -2.76, "lower_mark_eV": -5.7, "upper_mark_eV": -1.2}, "Rh 4d": {"electrons_per_atom": 8.4, "centre_eV": -3.28, "lower_mark_eV": -6.0, "upper_mark_eV": -1.6}, "Pt 5d": {"electrons_per_atom": 9.0, "centre_eV": -4.57, "lower_mark_eV": -6.9, "upper_mark_eV": -2.4}, "Ga 4s": {"electrons_per_atom": 1.0, "centre_eV": -8.35, "lower_mark_eV": -10.7, "upper_mark_eV": -4.3}, "Ga 4p": {"electrons_per_atom": 2.0, "centre_eV": -5.11, "lower_mark_eV": -9.2, "upper_mark_eV": -1.9}}, "states_at_the_fermi_level_per_eV_per_atom": 0.38, "mean_states_per_eV_per_atom_in_ranges_from_the_fermi_level": {"−1.5 to 0 eV": 0.26, "−0.3 to 0 eV": 0.24, "0 to 0.3 eV": 0.74, "0 to 1.5 eV": 0.48}, "shares_at_the_fermi_level_percent": {"Rh 4d": 38, "Ga 4p": 21, "Ru 4d": 18, "Pt 5d": 11, "Ga 4s": 7, "the rest": 5}, "states_at_the_fermi_level_per_eV_per_atom_of_its_element": {"Ru 4d": 0.54, "Rh 4d": 0.58, "Pt 5d": 0.32, "Ga 4s": 0.057, "Ga 4p": 0.16}}, "structure": {"cell": {"a": 4.268, "c": 20.978}, "sites": [["Ru", "3a", 0, 0, 0], ["Rh", "6c", 0, 0, 0.2472], ["Pt", "3b", 0, 0, 0.5], ["Ga", "6c", 0, 0, 0.1216], ["Ga", "6c", 0, 0, 0.3718]], "relaxed_in": "r²SCAN", "starting_structure": "a calculated one from the Alexandria database"}, "ground_state": {"method": "r²SCAN", "program": "our DFT code", "energy_above_hull_meV_per_atom": 60, "magnetic_order": "none"}, "notes_on_the_results": {"notes": ["Within 1.5 eV of the Fermi level the density of states, per eV and atom and averaged over about 0.1 eV, is highest (0.98) at +0.25 eV. It stays above half of that from +0.08 to +0.47 eV. Within 1.5 eV of the Fermi level it is lowest (0.19) at −0.45 eV."]}, "run_times": {"this_property": ["Our DFT code, r²SCAN single point with density of states (8 atoms, 10×10×10 k-mesh, 18×18×18 k-mesh for the density of states): 26 s on 16 vCPUs (AMD EPYC)."]}}